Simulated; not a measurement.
{"material": "HfO2 with Gd on 6.25% of the cation sites, Ce on 3.12% of the cation sites and compensating vacancies on 1.56% of the O sites, stress-free", "series": ["Fluorite oxides with 2 Gd on cation sites, 1 Ce on cation sites and 1 anion vacancy, in a cell of 32 formula units, stress-free: the host changes", "HfO2 with 2 X on cation sites, 1 Ce on cation sites and 1 anion vacancy, in a cell of 32 formula units, stress-free: the element X changes", "HfO2 with 2 Gd on cation sites, 1 X on cation sites and 1 anion vacancy, in a cell of 32 formula units, stress-free: the element X changes", "HfO2 with 2n Gd on cation sites, n Ce on cation sites and n anion vacancies, in a cell of 32 formula units, stress-free: the number n changes"], "method": "Plane-wave PAW DFT in our DFT code, with static nuclei, in a neutral periodic cell of 32 formula units, Hf29Gd2CeO63. Structures were searched with the learned potential PET-MAD, which also proposed the steps, and relaxed on r²SCAN+rVV10's forces at the k-point (¼, ¼, ¼). Values in r²SCAN, PBEsol and LDA are each relaxed again in that functional, on its own lattice, and HSE06's are single points on the r²SCAN+rVV10 structures. Energies, gaps and charges are taken on four k-points that include Γ, after a search for lower electronic states, which also tries spin in the main method, and in the others if the gap is narrow. A gap is between the last filled and the first empty level there, a defect's included. The smooth cutoff is centred at 570 eV, or 510 eV in HSE06. The cell's edges are free and its angles held. The polar phase's long axis is a, its polar and spacer layers alternate along b, and its polar axis is c. Space groups are those of the pure oxides. The starting state was tested for a plateau by relaxing its atoms further, towards 0.001 eV/Å, and then its cell if they moved, and any fall of over 0.5 meV per formula unit was kept. The reversed states and any minimum on a route weren't tested so. The cations are in one fixed quasi-random arrangement. The 4f shell of Gd is held in the core. Coordinations are Hoppe's effective ones, with their weighted bond lengths. The dopants' and vacancies' sites aren't searched again in the reversed state, so it can differ in energy. Uniform reversal is a climbing elastic band on which the rows of anions along c are held in step, as is the ions' net shift along a and b. The atoms are otherwise free. A barrier is its top over the starting state. That top wasn't tested for a second unstable direction, so a lower way may lie beside it. The polarisation is half the charge that a reversal moves along c, by Berry phases. Those phases, and the images' and the reversed state's energies, are at (¼, ¼, ¼). The steepest slope is the field along c at which the band's own path would run downhill throughout. Nothing is relaxed in a field, so it only estimates the intrinsic coercive field. Real films switch by nuclei and moving walls, at lower fields. The free path holds no atoms, and its barrier depends on the cell's size. It was searched with PET-MAD, on which its way between the saddles rests. The other methods have only the saddle that is highest in the main one.", "known_errors": ["The checks against measurements give mean differences, for r²SCAN+rVV10 unless another method is named. Our marks were set beforehand. A value's is in brackets, and changes between compositions or stresses have to be within 50% of their size, with 80% going the right way.", "The polarisation by the tetragonal route, against spontaneous ones inferred from Y-doped HfO2 films: 12% off on 3 values (mark 20%). This met our marks.", "That polarisation, against √3 times the remanent one of (111) HfO2 films with Ce, Y or Zr: 2.1 times as large on 5 values (mark 20%); the changes are 46% off; 2 of 2 go the right way. This missed our marks. A remanent value counts only the part of a film that is polar and switches.", "The steepest slope of a uniform reversal's energy against its polarisation, on the route where it's least, against the coercive fields along c of (111) HfO2 films with Ce, Y or Zr: 7.7 times as large on 5 values (mark 50%). This missed our marks. Films switch by nuclei and moving walls.", "Barriers have no measured values. Other dopants weren't checked, nor the effects of vacancies or strain.", "VASP's r²SCAN+rVV10 differs by 4% on 22 barriers (of 74 meV per formula unit on average).", "In undoped crystals, on 24 barriers (of 106 meV per formula unit on average), the differences from the RPA are 5% for r²SCAN+rVV10, 7% for r²SCAN, 5% for PBEsol, 9% for LDA and 12% for HSE06.", "The free path is searched twice, the second time harder, and the lower sound one is kept. ", "Our DFT code warns that the Berry phases' mesh is coarse, but 2×2×4 k-points changed 15 polarisations by 0.3% at most.", "Another quasi-random arrangement of the dopants changed 48 uniform barriers by 11% on average, and 37 meV per formula unit at most."], "starting_state": {"r²SCAN+rVV10": {"a_b_c_A": [5.257, 5.051, 5.09], "volume_per_cation_site_A3": 33.79, "by_element": {"Gd": {"coordination": 6.8, "bond_A": 2.308, "bader_charge_e": 2.21}, "Hf": {"coordination": 6.7, "bond_A": 2.13, "bader_charge_e": 2.73}, "Ce": {"bond_A": 2.27, "bader_charge_e": 2.37}, "O": {"coordination": 3.4, "bond_A": 2.138, "bader_charge_e": -1.36}}, "mean_anion_shifts_from_fluorite_A": {"tetragonal_along_a": 0.335, "polar_along_c": 0.264, "antipolar_along_c": 0.264}}, "gap_eV": {"r²SCAN+rVV10": 2.02, "HSE06": 3.56}}, "uniform_reversal": {"by the tetragonal structure": {"motion": "The threefold oxygens go back through their fluorite sites, and the same layers end polar.", "polarisation_uC_per_cm2": {"r²SCAN+rVV10": 47.1, "r²SCAN": 45.4, "PBEsol": 47.3, "LDA": 49.3}, "steepest_slope_as_a_field_there_and_back_MV_per_cm": {"r²SCAN+rVV10": [14.2, 10.3], "r²SCAN": [14.1, 10.2], "PBEsol": [13.3, 10.1], "LDA": [13.0, 9.2]}, "r²SCAN+rVV10": {"band": "It began as a straight one by the undistorted tetragonal structure, since a band by way of the relaxed tetragonal minimum was higher.", "anions'_mean_travel_against_the_cations_A": 0.519, "effective_charge_of_an_anion_over_that_travel_e": -1.95, "images": {"charge_switched_uC_per_cm2": [0.0, 6.0, 12.3, 18.9, 26.5, 35.8, 46.7, 57.4, 66.9, 75.5, 82.7, 88.6, 94.3], "largest_force_left_eV_per_A": 0.08}}, "top": {"r²SCAN+rVV10": {"a_b_c_A": [5.206, 5.094, 5.088], "volume_per_cation_site_A3": 33.73, "by_element": {"Gd": {"coordination": 7.4, "bond_A": 2.329, "bader_charge_e": 2.22}, "Hf": {"bond_A": 2.132, "bader_charge_e": 2.73}, "Ce": {"coordination": 6.3, "bond_A": 2.235, "bader_charge_e": 2.37}, "O": {"coordination": 3.3, "bond_A": 2.144, "bader_charge_e": -1.37}}, "mean_anion_shifts_from_fluorite_A": {"tetragonal_along_a": 0.264, "polar_along_c": -0.098, "antipolar_along_c": -0.074}}, "gap_eV": {"r²SCAN+rVV10": 2.49, "HSE06": 4.05}}}, "with the layers changing roles": {"motion": "The spacer layers turn polar as the polar ones turn into spacers. Halfway is the Pbcn structure, or the tetragonal one where the antipolar shift vanishes.", "HSE06_along_the_band": {"about": "The r²SCAN+rVV10 top is image 8, where the start is 0. HSE06 was run on each inner image whose r²SCAN+rVV10 energy over the start is positive and exceeds 80% of HSE06's at that top, and its highest counts as its top. Its own path wasn't relaxed."}, "another_way": "In r²SCAN+rVV10 this band keeps an antipolar shift halfway, as the Pbcn structure does. A second band to the same state, begun by the tetragonal structure, has a barrier of 63.2 meV per formula unit. So this route's other values aren't for the lowest way to that state. It's also under the other routes' barriers to reversal.", "polarisation_uC_per_cm2": {"r²SCAN+rVV10": 46.5, "r²SCAN": 44.5, "PBEsol": 46.6, "LDA": 48.7}, "steepest_slope_as_a_field_there_and_back_MV_per_cm": {"r²SCAN+rVV10": [16.0], "r²SCAN": [12.3, 9.6], "PBEsol": [15.4, 11.2]}, "no_field": "In LDA the band takes another way, or is too irregular for one.", "antipolar_shift_near_halfway_A": {"r²SCAN+rVV10": 0.32, "r²SCAN": 0.34, "PBEsol": 0.32, "LDA": 0.02}, "r²SCAN+rVV10": {"anions'_mean_travel_against_the_cations_A": 0.514, "effective_charge_of_an_anion_over_that_travel_e": -1.94, "images": {"charge_switched_uC_per_cm2": [0.0, 9.3, 19.5, 29.0, 36.4, 41.8, 44.3, 46.3, 50.5, 60.9, 71.9, 83.3, 92.9], "largest_force_left_eV_per_A": 0.05}}, "top": {"r²SCAN+rVV10": {"a_b_c_A": [5.5, 5.043, 5.145], "volume_per_cation_site_A3": 35.68, "by_element": {"Gd": {"coordination": 6.3, "bond_A": 2.3, "bader_charge_e": 2.22}, "Hf": {"coordination": 5.7, "bond_A": 2.085, "bader_charge_e": 2.73}, "Ce": {"coordination": 5.6, "bond_A": 2.238, "bader_charge_e": 2.38}, "O": {"coordination": 2.9, "bond_A": 2.096, "bader_charge_e": -1.36}}, "mean_anion_shifts_from_fluorite_A": {"tetragonal_along_a": 0.446, "polar_along_c": -0.018, "antipolar_along_c": 0.287}}, "gap_eV": {"r²SCAN+rVV10": 2.17, "HSE06": 3.72}}}, "across the cation planes": {"motion": "The threefold oxygens go on through a plane of cations, by the Pbcm structure. That moves charge the opposite way to the other two routes.", "polarisation_uC_per_cm2": {"r²SCAN+rVV10": 68.4, "r²SCAN": 69.6, "PBEsol": 68.5, "LDA": 68.4}, "steepest_slope_as_a_field_there_and_back_MV_per_cm": {"r²SCAN+rVV10": [16.2, 20.2], "r²SCAN": [17.7, 20.9], "PBEsol": [17.1, 19.9], "LDA": [17.1, 20.3]}, "r²SCAN+rVV10": {"anions'_mean_travel_against_the_cations_A": 0.715, "effective_charge_of_an_anion_over_that_travel_e": -2.05, "images": {"charge_switched_uC_per_cm2": [0.0, 7.2, 17.2, 31.5, 49.4, 69.5, 89.0, 106.4, 120.9, 129.2, 136.7], "largest_force_left_eV_per_A": 0.06}}, "top": {"r²SCAN+rVV10": {"a_b_c_A": [5.287, 4.999, 5.025], "volume_per_cation_site_A3": 33.2, "by_element": {"Gd": {"coordination": 7.0, "bond_A": 2.332, "bader_charge_e": 2.2}, "Hf": {"coordination": 6.1, "bond_A": 2.112, "bader_charge_e": 2.71}, "Ce": {"coordination": 5.9, "bond_A": 2.267, "bader_charge_e": 2.39}, "O": {"coordination": 3.1, "bond_A": 2.111, "bader_charge_e": -1.36}}, "mean_anion_shifts_from_fluorite_A": {"tetragonal_along_a": 0.338, "polar_along_c": 0.621, "antipolar_along_c": 0.618}}, "gap_eV": {"r²SCAN+rVV10": 1.97, "HSE06": 3.43}}}}, "easiest_uniform_route": {"r²SCAN+rVV10": "with the layers changing roles", "note": "r²SCAN+rVV10 counts the second band with the layers changing roles. The other methods have only the first bands."}, "lowest_free_path_found": {"search": "PET-MAD relaxed 14 paths, towards 3 reversed states. The one that was kept, by its r²SCAN+rVV10 top, began as the route by the tetragonal structure, taken as a moving front. It has 2 high summits in PET-MAD, of which r²SCAN+rVV10 refined 1. No path began from the second, lower band with the layers changing roles, which might have led to a lower one.", "r²SCAN+rVV10": {"barrier_eV_per_cell": 1.74, "barrier_over_the_lowest_uniform_one": 0.86, "rows_of_oxygen_at_the_top": {"under a fifth of the way": 0, "on their way": 6, "over four fifths of the way": 2}}, "top": {"r²SCAN+rVV10": {"a_b_c_A": [5.213, 5.088, 5.098], "volume_per_cation_site_A3": 33.81, "by_element": {"Gd": {"coordination": 7.4, "bond_A": 2.334, "bader_charge_e": 2.22}, "Hf": {"bond_A": 2.129, "bader_charge_e": 2.73}, "Ce": {"bond_A": 2.252, "bader_charge_e": 2.38}, "O": {"coordination": 3.3, "bond_A": 2.141, "bader_charge_e": -1.37}}, "mean_anion_shifts_from_fluorite_A": {"tetragonal_along_a": 0.275, "polar_along_c": -0.109, "antipolar_along_c": -0.095}}, "gap_eV": {"r²SCAN+rVV10": 2.4, "HSE06": 3.95}}}, "r²SCAN+rVV10_structure_at_the_top_by_the_tetragonal_structure": {"cell_A": [[10.412, 0.0, 0.0], [0.0, 10.189, 0.0], [0.0, 0.0, 10.176]], "fractional_positions": {"Gd": "0.9925 0.0010 0.0234; 0.4985 0.4977 0.5148", "Hf": "0.9934 0.0047 0.5279; 0.0104 0.2476 0.2771; 0.9983 0.2529 0.7774; 0.9933 0.5046 0.0253; 0.9959 0.5009 0.5262; 0.0092 0.7548 0.2735; 0.0019 0.7425 0.7765; 0.2586 0.0047 0.2767; 0.2543 0.9966 0.7714; 0.2378 0.2351 0.0083; 0.2386 0.2386 0.5330; 0.2522 0.5023 0.7766; 0.2498 0.7569 0.0201; 0.2388 0.7433 0.5304; 0.4978 0.0012 0.0184; 0.4951 0.0067 0.5251; 0.5163 0.2380 0.2708; 0.4973 0.2531 0.7780; 0.5147 0.5131 0.0122; 0.5102 0.7516 0.2743; 0.4971 0.7491 0.7653; 0.7641 0.0097 0.2799; 0.7543 0.0045 0.7723; 0.7417 0.2536 0.0260; 0.7420 0.2457 0.5307; 0.7632 0.5115 0.2772; 0.7559 0.5047 0.7706; 0.7440 0.7580 0.0180; 0.7423 0.7475 0.5233", "Ce": "0.2498 0.5086 0.2731", "O": "0.1486 0.1253 0.1517; 0.1071 0.1190 0.3990; 0.1422 0.1067 0.6456; 0.1123 0.1311 0.8907; 0.1092 0.3697 0.1369; 0.1564 0.3641 0.4001; 0.0898 0.3585 0.6370; 0.1490 0.3722 0.8875; 0.1446 0.6251 0.1375; 0.1039 0.6272 0.4039; 0.1405 0.6094 0.6496; 0.1041 0.6212 0.8968; 0.1071 0.8613 0.1391; 0.1706 0.8668 0.3849; 0.0851 0.8554 0.6290; 0.1500 0.8662 0.8792; 0.3946 0.1537 0.1371; 0.3582 0.1406 0.3995; 0.3939 0.1304 0.6507; 0.3533 0.1167 0.8950; 0.4117 0.3909 0.3324; 0.3414 0.3765 0.6406; 0.3948 0.3713 0.9109; 0.4027 0.6278 0.1389; 0.3604 0.6542 0.3944; 0.3831 0.6358 0.6499; 0.3567 0.6216 0.8965; 0.3449 0.8982 0.1275; 0.4234 0.9051 0.3683; 0.3408 0.8875 0.6283; 0.3976 0.8737 0.8857; 0.6453 0.1118 0.1465; 0.6131 0.1188 0.4013; 0.6418 0.1119 0.6464; 0.5993 0.1383 0.9012; 0.5826 0.3590 0.1257; 0.6648 0.3652 0.3828; 0.6020 0.3551 0.6452; 0.6493 0.3881 0.8912; 0.6551 0.6133 0.1374; 0.6176 0.6275 0.3879; 0.6457 0.6215 0.6499; 0.6065 0.6398 0.8934; 0.5872 0.8552 0.1227; 0.6674 0.8667 0.3776; 0.5868 0.8605 0.6269; 0.6437 0.8887 0.8884; 0.8883 0.1491 0.1521; 0.8606 0.1404 0.4011; 0.8944 0.1372 0.6469; 0.8469 0.1357 0.8914; 0.8406 0.3964 0.1287; 0.9166 0.3971 0.3744; 0.8454 0.3897 0.6314; 0.9012 0.3827 0.8870; 0.9028 0.6368 0.1473; 0.8601 0.6408 0.3971; 0.8936 0.6353 0.6444; 0.8543 0.6249 0.8982; 0.8371 0.8846 0.1385; 0.9210 0.9003 0.3734; 0.8350 0.8972 0.6198; 0.8879 0.8713 0.8742"}}, "notes_on_the_results": {"doubts": ["In LDA the band with the layers changing roles settled on another way than in r²SCAN+rVV10, so its top (55.8 meV per formula unit) isn't counted as this route's barrier."]}, "run_times": ["tighter r²SCAN+rVV10 relaxations of the phases in our DFT code, 15 runs (95 atoms): 77 to 625 s each on 8 vCPUs (AMD EPYC, Intel Xeon).", "one route's r²SCAN+rVV10 relaxations and elastic bands in our DFT code, with starts and steps from PET-MAD, 5 runs (95 atoms): 1,100 to 2,051 s each on 8 vCPUs (AMD EPYC, Intel Xeon).", "a search for paths with PET-MAD, and its r²SCAN+rVV10 saddles in our DFT code, 2 runs (95 atoms): 2,458 to 2,490 s each on 16 vCPUs (Intel Xeon).", "r²SCAN+rVV10 single points in our DFT code, with a search for lower electronic states and Bader charges (95 atoms): 3,931 s on 8 vCPUs (Intel Xeon).", "the phases, bands and saddle relaxed again in r²SCAN, in our DFT code, with steps from PET-MAD (95 atoms): 3,046 s on 8 vCPUs (Intel Xeon).", "tighter r²SCAN relaxations of the phases in our DFT code (95 atoms): 722 s on 8 vCPUs (Intel Xeon).", "r²SCAN single points in our DFT code, with a search for lower electronic states (95 atoms): 1,503 s on 8 vCPUs (Intel Xeon).", "the phases, bands and saddle relaxed again in PBEsol, in our DFT code, with steps from PET-MAD (95 atoms): 2,450 s on 8 vCPUs (Intel Xeon).", "tighter PBEsol relaxations of the phases in our DFT code (95 atoms): 451 s on 8 vCPUs (Intel Xeon).", "PBEsol single points in our DFT code, with a search for lower electronic states (95 atoms): 1,623 s on 8 vCPUs (Intel Xeon).", "the phases, bands and saddle relaxed again in LDA, in our DFT code, with steps from PET-MAD (95 atoms): 3,609 s on 8 vCPUs (Intel Xeon).", "tighter LDA relaxations of the phases in our DFT code (95 atoms): 177 s on 8 vCPUs (AMD EPYC).", "LDA single points in our DFT code, with a search for lower electronic states (95 atoms): 654 s on 8 vCPUs (Intel Xeon).", "HSE06 single points in our DFT code, with a search for lower electronic states (95 atoms): 4,648 s on 16 vCPUs (AMD EPYC).", "r²SCAN+rVV10 single points in our DFT code, with a search for lower electronic states and Berry phases (95 atoms): 2,110 s on 16 vCPUs (Intel Xeon).", "r²SCAN single points in our DFT code, with a search for lower electronic states and Berry phases (95 atoms): 4,111 s on 8 vCPUs (Intel Xeon).", "PBEsol single points in our DFT code, with a search for lower electronic states and Berry phases (95 atoms): 2,909 s on 8 vCPUs (Intel Xeon).", "LDA single points in our DFT code, with a search for lower electronic states and Berry phases (95 atoms): 2,053 s on 8 vCPUs (Intel Xeon).", "r²SCAN+rVV10 single points in our DFT code, with a search for lower electronic states, 3 runs (95 atoms): 200 to 546 s each on 16 vCPUs (AMD EPYC, Intel Xeon).", "HSE06 single points in our DFT code, with a search for lower electronic states (95 atoms): 131 s on one H100."]}